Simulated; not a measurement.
{"formula": "TiNi15Al4", "space_group": "P4/mmm", "property": "relaxed structure and formation energy", "method": {"name": "r²SCAN", "program": "dft", "known_error": "On magnetic metals in our tests, it missed measured formation enthalpies by 0.08 eV per atom and volumes by 2% on average. Its competing phases and elements may have used any of our builds. Put on one zero, their energies agreed within 0.13 meV per atom in nine of ten, but about one magnetic run in fifty ended in another state."}, "notes": ["A learned potential took the relaxation's first steps, and DFT finished it. No distortion of lower symmetry was looked for, except any that an order of spins or orbitals brings, so the crystal may be unstable against one.", "The hull is built from a list of measured and predicted phases of these elements, in the same method. Most of those were relaxed by a learned potential and then loosely by DFT, which in a few left the potential's cell as it was.", "In our tests the cohesive energies of 22 transition metals missed by 0.4 eV per atom on average, and a compound carries its elements' errors in proportion.", "The states at the Fermi level are averaged over about 0.1 eV.", "A label such as Ni1 counts that element's sites, in the structure's order.", "The formation energy is relative to ω-Ti (lower in r²SCAN than its usual form), ferromagnetic fcc Ni and fcc Al.", "Our list of phases has no other structure of this formula, so none was compared.", "The relaxed crystal is itself among the listed phases, one from the Materials Project."], "caution": "Some of these results are doubtful; see the notes after them.", "structure": {"cell": {"a": 3.54, "c": 17.615}, "sites": [["Ti", "1a", 0, 0, 0], ["Ni", "1c", 0.5, 0.5, 0], ["Ni", "2e", 0, 0.5, 0.5], ["Ni", "2h", 0.5, 0.5, 0.2013], ["Ni", "2h", 0.5, 0.5, 0.4001], ["Ni", "4i", 0, 0.5, 0.1018], ["Ni", "4i", 0, 0.5, 0.3007], ["Al", "2g", 0, 0, 0.2019], ["Al", "2g", 0, 0, 0.4004]], "relaxed_in": "r²SCAN", "before_relaxation": {"source": "a calculated one from the Materials Project", "space_group": "P4/mmm", "cell": {"a": 3.552, "c": 17.688}, "sites": [["Ti", "1a", 0, 0, 0], ["Ni", "1c", 0.5, 0.5, 0], ["Ni", "2e", 0, 0.5, 0.5], ["Ni", "2h", 0.5, 0.5, 0.2005], ["Ni", "2h", 0.5, 0.5, 0.4], ["Ni", "4i", 0, 0.5, 0.1012], ["Ni", "4i", 0, 0.5, 0.2999], ["Al", "2g", 0, 0, 0.2012], ["Al", "2g", 0, 0, 0.3994]]}}, "values": {"formation_energy_eV_per_atom": -0.436, "energy_above_hull_meV_per_atom": 0, "cohesive_energy_eV_per_atom": 4.88, "band_gap_eV": 0.0, "states_at_fermi_level_per_eV_per_atom": 0.57, "unenhanced_sommerfeld_coefficient_mJ_per_K2_per_mol_of_atoms": 1.33, "density_g_per_cm3": 7.79, "volume_Å3_per_atom": 11.04, "magnetic_order": "ferromagnetic", "kind_of_order_is_decided_in_this_method": false, "net_moment_μB_per_formula_unit": 3.44, "dimensions_of_bonding": 3, "is_polar": false, "nearest_neighbours_Å": {"Ni–Al": 2.48, "Ni–Ni": 2.49, "Ti–Ni": 2.5}, "neighbours": {"Ti": "12 Ni (4 at 2.50 and 8 at 2.52 Å) [cuboctahedron]", "Ni1": "4 Ti at 2.50 Å and 8 Ni at 2.52 Å [cuboctahedron]", "Ni2, Ni3, Ni4 and Ni6": "4 Al at 2.48 to 2.50 Å and 8 Ni at 2.49 to 2.50 Å [cuboctahedron]", "Ni5": "8 Ni (2 at 2.49, 4 at 2.50 and 2 at 2.52 Å), 2 Al at 2.50 Å and 2 Ti at 2.52 Å [cuboctahedron]", "Al1 and Al2": "12 Ni at 2.48 to 2.50 Å [cuboctahedron]"}, "shortest_distances_of_other_pairs_Å": {"Al–Al": 3.5, "Ti–Ti": 3.54, "Ti–Al": 3.56}, "lowest_mixture_of_other_formulas": [{"formula": "TiNi12Al3", "space_group": "P4/mmm", "share_of_atoms": 0.8, "formation_energy_eV_per_atom": -0.439, "structure_is_from": "Alexandria"}, {"formula": "Ni3Al", "space_group": "Pm-3m", "share_of_atoms": 0.2, "formation_energy_eV_per_atom": -0.424, "structure_is_from": "the Materials Project"}], "energy_above_that_mixture_meV_per_atom": 0}, "notes_on_the_results": {"notes": ["The magnetic order is undecided, since the lowest states are too close to rank with confidence. DFT often gives a metal weak moments that the real one lacks, so this one's may not be real."]}, "run_times": {"relaxation_and_ground_state": ["The learned potential PET-OMat, first guess at the structure, which DFT may not use (20 atoms): 12 s on 4 vCPUs (AMD EPYC).", "r²SCAN single point, 3 runs (spin-polarised): from 8 s (20 atoms, 50 k-points) to 41 s (40 atoms, 128 k-points, light settings) on 16 vCPUs, summing to 80 s.", "r²SCAN single point, 4 runs (20 atoms): from 14 s (256 k-points, light settings) to 2.4 min (1,014 k-points, spin-polarised) on 4 vCPUs, summing to 3.9 min.", "r²SCAN relaxation (20 atoms, 256 k-points, spin-polarised, 5 steps): 4 s on one H100 GPU.", "r²SCAN single point, 9 runs (spin-polarised, light settings): from 59 s to 5.9 min (both of those: 20 atoms, 256 k-points) on 4 vCPUs, summing to 27 min.", "r²SCAN single point, 16 runs (spin-polarised, light settings): from 32 s (20 atoms, 256 k-points) to 25 min (40 atoms, 128 k-points) on 16 vCPUs, summing to 1.7 h.", "r²SCAN single point, 8 runs (spin-polarised, light settings): from 61 s to 3.3 min (both of those: 40 atoms, 128 k-points) on one H100 GPU, summing to 14 min.", "r²SCAN single point (40 atoms, 128 k-points, spin-polarised, light settings): 6.7 min on 32 vCPUs (AMD EPYC).", "r²SCAN single point, with its SCF unconverged, 4 runs (20 atoms, 256 k-points, spin-polarised, light settings): 3.9 to 15 min each on 4 vCPUs, summing to 35 min.", "r²SCAN single point, 2 runs (40 atoms, spin-polarised): 4.8 min (484 k-points) and 6.8 min (128 k-points, light settings) on 4 vCPUs (Intel Xeon).", "r²SCAN single point (20 atoms, 968 k-points, spin-polarised): 28 s on 16 vCPUs (AMD EPYC).", "r²SCAN single point with band energies (20 atoms, 968 k-points, bands at 130 k-points, spin-polarised): 48 s on 16 vCPUs (AMD EPYC).", "Together these used 37 vCPU-hours and 14 min of an H100."]}}